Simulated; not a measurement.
{"series": "Sn on C's site in different crystals, at a charge of 0, as a scatterer of heat", "what_changes": "the host, in order of its own conductivity", "about": "These values are gathered from the members' own records, and the series may have further members that aren't given here. A pair of members is compared in the methods that have both. The methods disagree on it if two put it in opposite orders, each by more than any stated margin, and it's otherwise too close to tell if one is within that margin. Signs are counted likewise. A percentage is null where the mean size is within the margin. Agreement between methods doesn't show that they're right.", "quantities": [{"quantity": "the thermal resistivity that 1e20 defects per cm³ add at 300 K, in m K/kW", "methods_and_checks": ["Each value is from VASP's force constants in that method, our T-matrix for one defect, and phono3py's Boltzmann equation, with our own sum over the three lowest branches. HSE06 and PBEsol take part of their force constants from r²SCAN, so the three aren't independent. Scattering by free carriers is left out, and for dopants that give them the measured added resistivity is typically four times r²SCAN's. For other impurities r²SCAN's is typically off by a factor of 1.6, either way. Both missed our pass mark of 1.5. Defects nearly always lower the conductivity, so the tally of signs says little here."], "members": [{"member": "4H-SiC", "note": "It's at 2b (0.3333, 0.6667, 0.4381).", "r²SCAN": 5.01, "HSE06": 4.99, "PBEsol": 5.33}, {"member": "3C-SiC", "r²SCAN": 4.2, "HSE06": 4.2, "PBEsol": 4.51}, {"member": "diamond", "r²SCAN": 1.8, "HSE06": 1.66, "PBEsol": 1.76}], "agreement": {"all methods": {"on_each_member's_sign": {"agree": 3, "disagree": 0}, "on_each_pair's_order": {"agree": 3, "disagree": 0}}, "HSE06 against r²SCAN": {"on_each_member's_sign": {"agree": 3, "disagree": 0}, "on_each_pair's_order": {"agree": 3, "disagree": 0}, "mean_difference": -0.0533, "mean_absolute_difference_as_percent_of_the_mean_size": 1.5, "mean_absolute_difference_in_changes_between_members_as_percent_of_their_mean_size": 4.4}, "PBEsol against r²SCAN": {"on_each_member's_sign": {"agree": 3, "disagree": 0}, "on_each_pair's_order": {"agree": 3, "disagree": 0}, "mean_difference": 0.197, "mean_absolute_difference_as_percent_of_the_mean_size": 6.1, "mean_absolute_difference_in_changes_between_members_as_percent_of_their_mean_size": 11.2}}}, {"quantity": "the fall in the conductivity, as a mean over directions, at 300 K with 1e20 defects per cm³, in per cent", "methods_and_checks": ["Each value is from VASP's force constants in that method, our T-matrix for one defect, and phono3py's Boltzmann equation, with our own sum over the three lowest branches. HSE06 and PBEsol take part of their force constants from r²SCAN, so the three aren't independent. Scattering by free carriers is left out, and for dopants that give them the measured added resistivity is typically four times r²SCAN's. For other impurities r²SCAN's is typically off by a factor of 1.6, either way. Both missed our pass mark of 1.5. Defects nearly always lower the conductivity, so the tally of signs says little here."], "members": [{"member": "4H-SiC", "note": "It's at 2b (0.3333, 0.6667, 0.4381).", "r²SCAN": 67.4, "HSE06": 69.3, "PBEsol": 68.8}, {"member": "3C-SiC", "r²SCAN": 66.7, "HSE06": 68.5, "PBEsol": 67.6}, {"member": "diamond", "r²SCAN": 80.2, "HSE06": 80.7, "PBEsol": 79.6}], "agreement": {"margin": 1.0, "all methods": {"on_each_member's_sign": {"agree": 3, "disagree": 0}, "on_each_pair's_order": {"agree": 2, "disagree": 0, "too_close_to_tell": 1}}, "HSE06 against r²SCAN": {"on_each_member's_sign": {"agree": 3, "disagree": 0}, "on_each_pair's_order": {"agree": 2, "disagree": 0, "too_close_to_tell": 1}, "mean_difference": 1.4, "mean_absolute_difference_as_percent_of_the_mean_size": 2.0, "mean_absolute_difference_in_changes_between_members_as_percent_of_their_mean_size": 10.4}, "PBEsol against r²SCAN": {"on_each_member's_sign": {"agree": 3, "disagree": 0}, "on_each_pair's_order": {"agree": 2, "disagree": 0, "too_close_to_tell": 1}, "mean_difference": 0.567, "mean_absolute_difference_as_percent_of_the_mean_size": 1.4, "mean_absolute_difference_in_changes_between_members_as_percent_of_their_mean_size": 14.8}}}, {"quantity": "the guest's mean stiffness against being moved alone, as a change in per cent from that of the atom that it replaces", "methods_and_checks": ["Each value is from VASP's force constants in that method, our T-matrix for one defect, and phono3py's Boltzmann equation, with our own sum over the three lowest branches. HSE06 and PBEsol take part of their force constants from r²SCAN, so the three aren't independent. Scattering by free carriers is left out, and for dopants that give them the measured added resistivity is typically four times r²SCAN's. For other impurities r²SCAN's is typically off by a factor of 1.6, either way. Both missed our pass mark of 1.5."], "members": [{"member": "4H-SiC", "note": "It's at 2b (0.3333, 0.6667, 0.4381).", "r²SCAN": 11.0, "HSE06": 7.0, "PBEsol": 5.0}, {"member": "3C-SiC", "r²SCAN": 8.0, "HSE06": 5.0, "PBEsol": 2.0}, {"member": "diamond", "r²SCAN": 16.0, "HSE06": 13.0, "PBEsol": 15.0}], "agreement": {"margin": 2.0, "all methods": {"on_each_member's_sign": {"agree": 2, "disagree": 0, "too_close_to_tell": 1}, "on_each_pair's_order": {"agree": 2, "disagree": 0, "too_close_to_tell": 1}}, "HSE06 against r²SCAN": {"on_each_member's_sign": {"agree": 3, "disagree": 0}, "on_each_pair's_order": {"agree": 2, "disagree": 0, "too_close_to_tell": 1}, "mean_difference": -3.33, "mean_absolute_difference_as_percent_of_the_mean_size": 28.6, "mean_absolute_difference_in_changes_between_members_as_percent_of_their_mean_size": 12.5}, "PBEsol against r²SCAN": {"on_each_member's_sign": {"agree": 2, "disagree": 0, "too_close_to_tell": 1}, "on_each_pair's_order": {"agree": 3, "disagree": 0}, "mean_difference": -4.33, "mean_absolute_difference_as_percent_of_the_mean_size": 37.1, "mean_absolute_difference_in_changes_between_members_as_percent_of_their_mean_size": 62.5}}}]}